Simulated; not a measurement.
{"formula": "Tl2ThCl6", "space_group": "P2_1/c", "property": "refractive index and optical absorption", "method": {"name": "r²SCAN+rVV10 by independent particles, moved to HSE06's gap, without excitons, local fields, phonons or spin–orbit coupling", "program": "dft", "known_error": "In our tests on 54 crystals with direct gaps over 1.2 eV, it missed the refractive index measured below the gap by 3% on average, while Abbe numbers were about a quarter too high, and absorption near the edge was often only half the measured."}, "notes": ["If p, d or f levels of Tl form a band edge, spin–orbit coupling mixes them, which can brighten a weak or forbidden transition, though not one that parity forbids, and can shrink the spread between polarisations.", "The onsets share the error of HSE06's gap. In our tests on ten halides of Tl or Pb, HSE06 without spin–orbit coupling missed the measured gap by 0.3 eV on average, either way.", "In our tests on five halides of Tl or Pb, HSE06's gap with the coupling was 0.4 to 1.0 eV narrower than the measured one.", "The remaining notes are on the crystal's structure and ground state.", "Without spin–orbit coupling, the gap in r²SCAN+rVV10 of a halide of Tl or Pb is typically about 10% too narrow.", "With spin–orbit coupling a gap in r²SCAN+rVV10 is usually too narrow, so it needn't be nearer the real one than the gap without."], "caution": "Some of these results are doubtful; see the notes after them.", "values": {"refractive_index_at_long_wavelengths": 1.89, "electronic_permittivity": 3.57, "refractive_index_at_589_nm": 1.93, "refractive_index_at_589_nm_by_polarisation": {"at 25° from a": 1.93, "along b": 1.93, "at 59° from c": 1.94}, "birefringence_at_long_wavelengths": 0.011, "birefringence_at_589_nm": 0.013, "abbe_number": 29, "onset_of_direct_absorption_at_1_per_μm_eV": 5.33, "onset_above_band_gap_eV": 0.13, "onset_of_direct_absorption_at_10_per_μm_eV": 5.62, "direct_absorption_at_589_nm_per_μm": 0, "efficiency_of_an_ideal_solar_cell_0.5_μm_thick_by_direct_absorption_percent": 0.0}, "structure": {"cell": {"a": 7.109, "b": 7.843, "c": 12.179, "beta": 123.72}, "sites": [["Tl", "4e", 0.2751, 0.0802, 0.7476], ["Th", "2a", 0, 0, 0], ["Cl", "4e", 0.1657, 0.0204, 0.2581], ["Cl", "4e", 0.2287, 0.7079, 0.0436], ["Cl", "4e", 0.3554, 0.1823, 0.0419]], "relaxed_in": "r²SCAN+rVV10", "starting_structure": "a calculated one from the Alexandria database"}, "ground_state": {"method": "r²SCAN+rVV10", "program": "dft", "energy_above_hull_meV_per_atom": 60, "magnetic_order": "none"}, "notes_on_the_results": {"notes": ["Every transition is moved up by 0.78 eV, which makes the least direct gap 5.27 eV, as in HSE06. The band gap in HSE06 is 5.20 eV, and without phonons nothing is absorbed between the two.", "The transition across r²SCAN+rVV10's least direct gap, at Γ, is forbidden or nearly so: its Kane energy 2|p|²/m is under 0.01 eV. The first transition at that point whose mean Kane energy is 1 eV or more lies 0.24 eV higher.", "Some polarisation reaches 1 per μm at 5.29 eV, and at 5.43 eV all of them do, a spread of 0.13 eV. The first polarisation lies at 3° from c and the last along b, 90° apart.", "Up to 12 eV, the mean ε₂, smoothed by 0.1 eV, has peaks of 7.3 at 7.3 eV and 4.6 at 10.5 eV.", "Spin–orbit coupling, which is left out, narrows the least direct gap by 0.31 eV, and may move the onsets by as much.", "The remaining notes are on the crystal's structure and ground state.", "The crystal's relaxation moved far from the starting structure.", "The crystal lies 60 meV per atom above another structure of this formula, one built by analogy with a form of In₂ThBr₆, in space group C2/c."]}, "run_times": {"this_property": ["HSE06 single point with band energies (18 atoms, 12 k-points, bands at 7 k-points): 33 s on 16 vCPUs (AMD EPYC).", "r²SCAN+rVV10 single point with independent-particle optics (18 atoms, 36 k-points, 202 bands, k·p interpolation between the k-points): 55 s on 16 vCPUs (Intel Xeon).", "r²SCAN+rVV10 single point with independent-particle optics (18 atoms, 36 k-points, 1 k-point for the optics, 71 empty bands): 28 s on 16 vCPUs (Intel Xeon).", "Together these used 31 vCPU-minutes."]}}